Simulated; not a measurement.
{"formula": "LaNiSn2", "space_group": "Cmcm", "property": "Raman spectrum", "method": {"name": "harmonic modes at Γ, from force constants by perturbation theory in r²SCAN", "program": "The DFT code, with our own scripts for the modes and their symmetries", "known_error": "In our tests on 8 metals, half of 23 measured Raman lines were met within 2.1%, but three were 13 to 15% off."}, "notes": ["The lines' areas aren't calculated.", "The k-points can move a metal's low modes far: in our tests a denser mesh raised one by half in one metal, and made a large imaginary one real in another.", "The values leave out spin–orbit coupling."], "caution": "Some of these results are doubtful; see the notes after them.", "values": {"lines_allowed_by_symmetry": 12, "strongest_line_cm-1": null, "strongest_line_percent_of_area": null, "strongest_line_efficiency_1e-9_per_cm_per_sr": null, "total_efficiency_1e-9_per_cm_per_sr": null, "lines": [{"frequency_cm-1": 28, "symmetry": "B1g", "kinetic_energy_and_motion": "Sn 79%, La 20%"}, {"frequency_cm-1": 77, "symmetry": "B3g", "kinetic_energy_and_motion": "La 57%, Sn 26%, Ni 18%"}, {"frequency_cm-1": 91, "symmetry": "B1g", "kinetic_energy_and_motion": "Sn 53%, Ni 37%"}, {"frequency_cm-1": 93, "symmetry": "Ag", "kinetic_energy_and_motion": "La 98%"}, {"frequency_cm-1": 99, "symmetry": "B3g", "kinetic_energy_and_motion": "La 37%, Ni 33%, Sn 30%"}, {"frequency_cm-1": 112, "symmetry": "B1g", "kinetic_energy_and_motion": "La 70%, Sn 17%"}, {"frequency_cm-1": 123, "symmetry": "Ag", "kinetic_energy_and_motion": "Sn 100%"}, {"frequency_cm-1": 143, "symmetry": "Ag", "kinetic_energy_and_motion": "Sn 65%, Ni 34%"}, {"frequency_cm-1": 171, "symmetry": "B3g", "kinetic_energy_and_motion": "Sn 94%"}, {"frequency_cm-1": 210, "symmetry": "B3g", "kinetic_energy_and_motion": "Sn 51%, Ni 49%"}, {"frequency_cm-1": 210, "symmetry": "B1g", "kinetic_energy_and_motion": "Sn 51%, Ni 48%"}, {"frequency_cm-1": 237, "symmetry": "Ag", "kinetic_energy_and_motion": "Ni 66%, Sn 34%"}], "optical_modes_by_where_symmetry_allows_them": {"Raman": "4Ag + 4B1g + 4B3g", "infrared": "3B1u + 3B2u + 3B3u"}}, "structure": {"cell": {"a": 4.529, "b": 18.294, "c": 4.548}, "sites": [["La", "4c", 0, 0.1097, 0.25], ["Ni", "4c", 0, 0.3173, 0.25], ["Sn", "4c", 0, 0.453, 0.25], ["Sn", "4c", 0, 0.7496, 0.25]], "relaxed_in": "r²SCAN", "starting_structure": "a calculated one from the Materials Project"}, "ground_state": {"method": "r²SCAN", "program": "dft", "energy_above_hull_meV_per_atom": 0, "magnetic_order": "none"}, "notes_on_the_results": {"notes": ["In r²SCAN the crystal has no gap, so any laser would be in resonance.", "A separate calculation of its harmonic spectrum, by frozen waves, found no imaginary mode at its own wavevectors."]}, "run_times": {"this_property": ["r²SCAN DFPT Γ-point phonons with their ground state (8 atoms, 540 k-points): 24 min on 16 vCPUs (AMD EPYC)."]}}